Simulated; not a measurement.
{"formula": "Cu3Sn", "space_group": "Pmmn", "property": "dilute substitutional solute", "of": {"solute": "Ag"}, "method": {"name": "r²SCAN supercell, relaxed in a fixed cell and corrected for its strain", "program": "dft", "known_error": "In pure non-magnetic metals, plain r²SCAN missed 22 measured heats of solution by 0.13 eV on average and up to 0.5, 32 changes of volume by 0.6 Å³ and up to 3.8, with transition metals' the worst, and 18 bindings with a vacancy by 0.07 eV and up to 0.2, and all three heats at saturation were 0.3 to 0.7 eV too high; no compound was checked."}, "notes": ["One atom of Ag took the place of one of Sn or Cu in a supercell of 64 atoms that repeats every 10.2 Å, and the atoms were relaxed in the fixed cell. Each of three unlike sites was calculated.", "An element's sites are numbered in the order in which the structure lists them.", "The values leave out spin–orbit coupling.", "The remaining notes are on the crystal's structure and ground state.", "r²SCAN puts grey tin, the reference for Sn, about 0.1 eV per atom too far below white tin, the metal (against the real difference in Mehl et al., arXiv:2010.07168). So a metal's formation energy can be about 0.1 eV too high for each Sn atom, as our fit to measured intermetallics also finds, with a wide scatter. That changes its energy above the hull only where elemental Sn is a competing phase."], "caution": "The crystal's structure or ground state is in some doubt; see the notes after the results.", "structure": {"origin_choice": 2, "cell": {"a": 4.288, "b": 5.46, "c": 4.792}, "sites": [["Cu", "2a", 0.25, 0.25, 0.201], ["Cu", "4e", 0.25, 0.503, 0.6553], ["Sn", "2b", 0.25, 0.75, 0.1578]], "relaxed_in": "r²SCAN", "starting_structure": "a calculated one from the Materials Project"}, "values": {"replaces": "Sn", "heat_of_solution_from_its_element_eV": 0.27, "chemical_potential_of_the_replaced_atom_for_that_heat_from_its_element_eV": 0.0, "heat_of_solution_at_saturation_eV": 0.27, "change_of_volume_Å3_per_solute_atom": -4.3}, "ground_state": {"method": "r²SCAN", "program": "dft", "energy_above_hull_meV_per_atom": 32, "magnetic_order": "none"}, "notes_on_the_results": {"notes": ["Its heat of solution on Sn is 0.27 eV, counted from fcc Ag (space group Fm-3m). By these energies the host lies above a mixture of other phases, and so can't grow in equilibrium. The conditions that those would set stand in for its growth, with a chemical potential, counted from the element at 0 K, of 0.00 eV for Sn. The heat would be 0.36 eV on Cu1 and 0.39 eV on Cu2. None of the compounds of Ag that were calculated would form first in that growth, so the heat at saturation is the same. The higher the heat at saturation, the less dissolves. The host lies 32 meV per atom above its competing phases of other formulas, and is taken as level with them for the chemical potentials, which is a convention: setting them by the host and some of those phases could move a heat by many times that much.", "With the Ag on Sn, relaxing moves the nearest atoms: 12 Cu by 0.03 Å inwards on average. The Ag ends 0.04 Å off the site, and as nearest neighbours has 12 Cu at 2.71 Å. By the cell's stress and the host's bulk modulus, each atom of Ag would shrink the crystal by 4.3 Å³, or 30% of a mean atom's volume. The Ag has next to no moment.", "On Cu1 the Ag would change the volume by +6.8 Å³, and has 8 Cu at 2.67 to 2.95 Å and 4 Sn at 2.81 Å. On Cu2 it would change the volume by +6.7 Å³, and has 8 Cu at 2.67 to 2.94 Å and 4 Sn at 2.77 to 2.84 Å.", "No site between the atoms was calculated. Each cell was relaxed again after the Ag had been pushed 0.3 Å off its place, so that no symmetry could hold it. That gained no more than 0.02 eV. A lower form may still have been missed. Zero-point motion and the entropy of vibrations are left out.", "The remaining notes are on the crystal's structure and ground state.", "Another structure of this formula, one from the Materials Project in space group P6_3/mmc, lies 5 meV per atom below the crystal."]}, "run_times": {"this_property": ["Choice of a supercell: 2 s on 16 vCPUs (Intel Xeon).", "r²SCAN single point (8 atoms, 1,512 k-points): 27 s on 4 vCPUs (Intel Xeon 6975P-C).", "r²SCAN single point, 8 runs: from 12 s (8 atoms, 1,512 k-points) to 4.4 min (64 atoms, 189 k-points) on 16 vCPUs (AMD EPYC), summing to 17 min.", "r²SCAN relaxation in a fixed cell, 9 runs (64 atoms, 3×3×3 k-mesh, 4 steps): 59 s to 2.5 min each on 16 vCPUs (AMD EPYC), summing to 14 min.", "Together these used 8.2 vCPU-hours.", "Its runs, timed or not, include those on the perfect crystal, but not any shared ones behind its elements' energies and its competing phases."]}}